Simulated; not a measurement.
{"series": "Ta on Pb's site in different crystals", "what_changes": "the host, in order of its band gap", "about": "These values are gathered from the members' own records, and the series may have further members that aren't given here. A pair of members is compared in the methods that have both. The methods disagree on it if two put it in opposite orders, each by more than any stated margin, and it's otherwise too close to tell if one is within that margin. Signs are counted likewise. A percentage is null where the mean size is within the margin. Agreement between methods doesn't show that they're right.", "quantities": [{"quantity": "the donor level, at which it stops being positive, in eV below the conduction-band bottom", "methods_and_checks": ["Each member is one guest atom in a supercell at one k-point, corrected for the cell's size, and usually by a larger cell in r²SCAN, which in narrow gaps has four. With VASP its structures were searched for in PBEsol and relaxed in r²SCAN, with rVV10 where that is named. The hybrids HSE06 and DD-RSH-CAM, in our DFT code, start mainly from those and from each other's, and r²SCAN's levels are set against HSE06's band edges, so the three aren't independent. Spin–orbit coupling is left out. Where an element has several sites, members may be on different ones. A value that isn't settled is left out, and the members' own records have further doubts. On 104 measured levels r²SCAN was 14% of the gap off on average, which passed our mark. It missed on 3d metals on a site and in Ge. On 105 measured levels HSE06 was 13% of the gap off on average, which passed our mark. It missed on 3d metals on a site, on interstitials and in Ge. On 98 measured levels DD-RSH-CAM was 16% of the gap off on average, which passed our mark. It missed on 3d metals on a site, on interstitials, in Ge, on single acceptors, on interstitial hydrogen and on 3d metals. The tests of the method as it's run here weren't blind: the calculation, and our rules for which values count, were refined after results on those cases had been seen, though nothing was fitted to them. In earlier blind tests against measurement, all three passed our mark on hydrogen and missed it on single donors, and r²SCAN passed it on 3d metals and missed it on single acceptors. A level in the gap is never negative, so the tally of signs says nothing here."], "members": [{"member": "PbSe (Fm-3m)", "note": "A hydrogen-like model gives it in each method.", "r²SCAN+rVV10": 0.0, "HSE06": 0.0, "DD-RSH-CAM": 0.0}, {"member": "PbS (Fm-3m)", "note": "A hydrogen-like model gives it in each method.", "r²SCAN+rVV10": 0.0, "HSE06": 0.0, "DD-RSH-CAM": 0.0}, {"member": "PbTiO3 (P4mm)", "note": "None is counted, though there may be one, in r²SCAN. It isn't settled in HSE06 and DD-RSH-CAM."}], "agreement": {"margin": 0.05, "all methods": {"on_each_member's_sign": {"agree": 0, "disagree": 0, "too_close_to_tell": 2}, "on_each_pair's_order": {"agree": 0, "disagree": 0, "too_close_to_tell": 1}}, "HSE06 against r²SCAN+rVV10": {"on_each_member's_sign": {"agree": 0, "disagree": 0, "too_close_to_tell": 2}, "on_each_pair's_order": {"agree": 0, "disagree": 0, "too_close_to_tell": 1}, "mean_difference": 0.0, "mean_absolute_difference_as_percent_of_the_mean_size": null, "mean_absolute_difference_in_changes_between_members_as_percent_of_their_mean_size": null}, "DD-RSH-CAM against r²SCAN+rVV10": {"on_each_member's_sign": {"agree": 0, "disagree": 0, "too_close_to_tell": 2}, "on_each_pair's_order": {"agree": 0, "disagree": 0, "too_close_to_tell": 1}, "mean_difference": 0.0, "mean_absolute_difference_as_percent_of_the_mean_size": null, "mean_absolute_difference_in_changes_between_members_as_percent_of_their_mean_size": null}}}, {"quantity": "formation energy from the elements at 0 K, with the Fermi level in mid-gap, in eV", "methods_and_checks": ["The guest comes from its element at 0 K, and any atom that it replaces returns to its own, so no compound limits their chemical potentials. The Fermi level is in the middle of HSE06's gap, and each method has its own lowest charge there. The elements have r²SCAN's structures and magnetic orders in each method, but for weak moments and moves worth under 0.05 eV, and any change that r²SCAN found in a larger supercell is added in each. Unless it's noted otherwise, the r²SCAN and rev-vdW-DF2 values are VASP's, shifted by our DFT code's difference from it on single points in r²SCAN. The HSE06 value comes from the same code and supercells as its levels, with no dispersion forces. The rev-vdW-DF2 value comes from single points in VASP on r²SCAN's structures and spins, at each charge within 0.5 eV of the lowest in r²SCAN. HSE06's and rev-vdW-DF2's formation energies haven't been checked against measurements."], "members": [{"member": "PbSe (Fm-3m)", "note": "HSE06's value rests on elemental Ta, and a hybrid is poorly suited to a metal with partly filled d bands.", "r²SCAN+rVV10": 0.21, "HSE06": -0.1, "rev-vdW-DF2": 0.22}, {"member": "PbS (Fm-3m)", "note": "HSE06's value rests on elemental Ta, and a hybrid is poorly suited to a metal with partly filled d bands.", "r²SCAN+rVV10": -0.77, "HSE06": -1.08, "rev-vdW-DF2": -0.62}, {"member": "PbTiO3 (P4mm)", "r²SCAN": -3.08, "rev-vdW-DF2": -2.73}], "agreement": {"margin": 0.1, "all methods": {"on_each_member's_sign": {"agree": 2, "disagree": 0, "too_close_to_tell": 1}, "on_each_pair's_order": {"agree": 1, "disagree": 0}}, "r²SCAN+rVV10 against rev-vdW-DF2": {"on_each_member's_sign": {"agree": 2, "disagree": 0}, "on_each_pair's_order": {"agree": 1, "disagree": 0}, "mean_difference": -0.08, "mean_absolute_difference_as_percent_of_the_mean_size": 19.0, "mean_absolute_difference_in_changes_between_members_as_percent_of_their_mean_size": 16.7}, "HSE06 against rev-vdW-DF2": {"on_each_member's_sign": {"agree": 1, "disagree": 0, "too_close_to_tell": 1}, "on_each_pair's_order": {"agree": 1, "disagree": 0}, "mean_difference": -0.39, "mean_absolute_difference_as_percent_of_the_mean_size": 92.9, "mean_absolute_difference_in_changes_between_members_as_percent_of_their_mean_size": 16.7}}}]}